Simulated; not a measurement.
{"formula": "TaNi2Cu", "space_group": "I4/mmm", "property": "electric field gradients and quadrupole couplings", "method": {"name": "r²SCAN", "program": "our DFT code", "known_error": "In our tests on 74 crystals, 83 quadrupole couplings of various elements lay typically 10% from the measured ones, and within 25% four times in five, though small ones can be far off."}, "notes": ["The gradients are for atoms at rest. Vzz is the tensor's principal value of largest size. A coupling is the size of eQVzz/h, for the isotope's tabulated quadrupole moment Q (Stone, IAEA, INDC(NDS)-0833, 2021).", "Spin–orbit coupling is left out, which can move the gradients at and beside Ta. In our tests it moved some heavy elements' by next to nothing, and Bi's in Bi₂Se₃ by over half.", "The gradient at Ni is less sure than the known error says. In our repeats of gradients over 0.3 × 10²¹ V/m² that passed our other checks, our DFT code's and VASP's sizes differed by over a quarter at 17 of 48 sites of Ni and 12 of 44 of Ir, against 4% of all others."], "caution": "Some of these results are doubtful; see the notes after them.", "values": {"sites": {"Ta": {"Vzz_1e21_V_per_m2": 9.25, "asymmetry": 0.0, "isotope": "181Ta", "quadrupole_coupling_size_MHz": 709, "highest_NQR_line_MHz": 152}, "Ni": {"Vzz_1e21_V_per_m2": -4.18, "asymmetry": 0.0, "isotope": "61Ni", "quadrupole_coupling_size_MHz": 16.4, "highest_NQR_line_MHz": 8.19}, "Cu": {"Vzz_1e21_V_per_m2": 0.5, "asymmetry": 0.0, "Vzz_axis": "along c", "isotope": "63Cu", "quadrupole_coupling_size_MHz": 2.66, "highest_NQR_line_MHz": 1.33}}}, "structure": {"cell": {"a": 3.715, "c": 7.158}, "sites": [["Ta", "2a", 0, 0, 0], ["Ni", "4d", 0, 0.5, 0.25], ["Cu", "2b", 0, 0, 0.5]], "relaxed_in": "r²SCAN", "starting_structure": "a calculated one from the Alexandria database"}, "ground_state": {"method": "r²SCAN", "program": "our DFT code", "energy_above_hull_meV_per_atom": 55, "magnetic_order": "none"}, "notes_on_the_results": {"notes": ["By Löwdin's projections, Cu's d orbitals hold 9.65 electrons, and dxy + dx²−y² − (dxz + dyz)/2 − dz² is −0.02, with z along the axis of Vzz. These counts move charge from anions to cations, so they compare only between sites with like neighbours, and to about 0.03 electron. A positive imbalance makes Vzz more positive, but uneven p orbitals, which aren't counted, often outweigh it.", "At Ta and Ni, a coarser mesh of k-points may change the gradient by up to a quarter, or by 0.04 × 10²¹ V/m² where it is small."]}, "run_times": {"this_property": ["Our DFT code, r²SCAN single point with electric field gradients (4 atoms, 21,296 k-points): 22 s on 16 vCPUs (Intel Xeon).", "Our DFT code, r²SCAN single point with electric field gradients (4 atoms, 8,192 k-points): 40 s on 4 vCPUs (Intel Xeon).", "Our DFT code, r²SCAN single point (4 atoms, 4,500 k-points): 34 s on 4 vCPUs (Intel Xeon).", "Together these used 11 vCPU-minutes."]}}